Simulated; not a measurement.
{"formula": "BiMn2Se4", "space_group": "Cmcm", "property": "orbital make-up of the electronic states", "method": {"name": "r²SCAN, with Löwdin's projections of the states", "program": "our DFT code", "known_error": "In our tests on 61 crystals, our DFT code and VASP agreed within 0.05 eV on a centre and 1 point on a share nine times in ten, but another choice of orbitals often changes a share by 10 to 60% of itself, and typically moves a centre by 0.1 eV, or by 0.3 for an early metal's d and 0.7 for a metal's p."}, "notes": ["Our DFT code projects the states on free atoms' orbitals, made orthogonal by Löwdin's method, and our own script averages over energy, so counts and shares are approximate.", "A shell's centre is the mean energy of the middle 80% of its filled states, over all its element's atoms, and its marks are the means around their 10% and 90% points. Its count includes its share of the bonds, so a formally empty shell has one too.", "Energies are from the Fermi level, and states are counted down to −12 eV, or −17 for Bi 6s, Bi 6p and Se 4p. A shell may have gaps between its marks, so its centre is a mean and needn't be a level. Weight in a distant band can pull a mark far out, and the centre too.", "Densities of states are of both spins, and are converged to about 5%, except beside narrow peaks and in dips. Those at the Fermi level are averaged over about 0.1 eV, so beside a steep edge they take in its tail.", "The rest of the states lies in shells that aren't named, such as most elements' outer s, or in no orbital, as between the atoms. Most metals' empty p shells aren't projected on, so their neighbours' counts and shares take in part of that weight.", "These states are calculated without spin–orbit coupling, which would split Bi 6p and Se 4p.", "The remaining notes are on the crystal's structure and ground state.", "Without a U, r²SCAN can turn an insulating sulfide or selenide with moments into a metal, as r²SCAN did GaV₄S₈ in our tests, though most such metals had no gap in HSE06 either.", "r²SCAN can give a metal moments that are too large, or that the real one lacks, and can choose the wrong order."], "values": {"filled_shells": {"Bi 6s": {"electrons_per_atom": 2.0, "centre_eV": -10.87, "lower_mark_eV": -14.1, "upper_mark_eV": -4.9}, "Bi 6p": {"electrons_per_atom": 2.3, "centre_eV": null, "lower_mark_eV": null, "upper_mark_eV": -1.7}, "Mn 3d": {"electrons_per_atom": 5.3, "centre_eV": -3.56, "lower_mark_eV": -4.7, "upper_mark_eV": -1.9}, "Se 4p": {"electrons_per_atom": 4.8, "centre_eV": -3.06, "lower_mark_eV": -5.2, "upper_mark_eV": -1.0}}, "states_at_the_fermi_level_per_eV_per_atom": 0.29, "mean_states_per_eV_per_atom_in_ranges_from_the_fermi_level": {"−1.5 to 0 eV": 0.45, "−0.3 to 0 eV": 0.3, "0 to 0.3 eV": 0.3, "0 to 1.5 eV": 0.27}, "shares_at_the_fermi_level_percent": {"Se 4p": 70, "Mn 3d": 21, "Bi 6p": 4, "Bi 6s": 1, "the rest": 4}, "states_at_the_fermi_level_per_eV_per_atom_of_its_element": {"Bi 6s": 0.017, "Bi 6p": 0.077, "Mn 3d": 0.22, "Se 4p": 0.36}}, "structure": {"cell": {"a": 3.905, "b": 12.708, "c": 12.758}, "sites": [["Bi", "4c", 0, 0.1035, 0.25], ["Mn", "8f", 0, 0.366, 0.0618], ["Se", "4a", 0, 0, 0], ["Se", "4c", 0, 0.4404, 0.25], ["Se", "8f", 0, 0.271, 0.6126]], "relaxed_in": "r²SCAN", "starting_structure": "a calculated one from the Alexandria database"}, "ground_state": {"method": "r²SCAN", "program": "our DFT code", "energy_above_hull_meV_per_atom": 52, "magnetic_order": "ferromagnetic"}, "notes_on_the_results": {"notes": ["Part of Bi 6p lies far down, among the s bands, which pull its lower mark down to −11.4 eV, and can pull its centre too, which comes out at −4.40 eV, so neither is given as a value.", "Within 1.5 eV of the Fermi level the density of states, per eV and atom and averaged over about 0.1 eV, is highest (0.82) at the lower end of that range. Within 1.5 eV of the Fermi level it is lowest (0.096) at +0.70 eV."]}, "run_times": {"this_property": ["Our DFT code, r²SCAN single point with density of states (14 atoms, 300 k-points, 1,944-point k-mesh for the density of states, spin-polarised): 4.0 min on 16 vCPUs (Intel Xeon)."]}}